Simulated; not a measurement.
{"formula": "Ba4PoO6", "space_group": "R-3c", "property": "relaxed structure and formation energy", "method": {"name": "r²SCAN", "program": "our DFT code", "known_error": "On oxides and halides in our tests, it missed measured formation enthalpies by 0.07 eV per atom and volumes by 1% on average."}, "notes": ["A learned potential took the relaxation's first steps, and DFT finished it. No distortion of lower symmetry was looked for, except any that an order of spins or orbitals brings, so the crystal may be unstable against one.", "The values with spin–orbit coupling rest on a further run, with no atom moved. All the others leave it out. In our tests on six compounds, our DFT code and VASP differed by 0.01 eV per atom on average in the coupling's effect on the formation energy.", "The hull is built from a list of measured and predicted phases of these elements, in the same method. Most of those were relaxed by a learned potential and then loosely by DFT, which in a few left the potential's cell as it was.", "Without spin–orbit coupling, which lowers free atoms of Tl, Pb, Bi and Po, the cohesive energy is too high.", "The density takes Po's mass number as 209.", "A label such as Ba1 counts that element's sites, in the structure's order.", "The formation energy is relative to bcc Ba, simple cubic Po and O₂ molecules.", "Our list of phases has no other structure of this formula, so none was compared.", "Nearly all the compounds of Po from which the hull is built are copies of like elements' compounds, so a missing competing phase is likelier than usual.", "Polonium has no stable isotope, so this crystal is radioactive.", "Without spin–orbit coupling, the gap in r²SCAN of a compound of Pb, Bi or Po can be far wider than the real one, as it is in PbTe and Bi₂Te₃.", "With spin–orbit coupling a gap in r²SCAN is usually too narrow, so it needn't be nearer the real one than the gap without."], "values": {"formation_energy_eV_per_atom": -2.394, "energy_above_hull_meV_per_atom": 8, "cohesive_energy_eV_per_atom": 4.88, "band_gap_eV": 2.25, "gap_is_direct": false, "least_direct_gap_eV": 2.41, "density_g_per_cm3": 6.69, "volume_Å3_per_atom": 19.28, "magnetic_order": "none", "formation_energy_with_spin_orbit_eV_per_atom": -2.336, "band_gap_with_spin_orbit_eV": 2.07, "least_direct_gap_with_spin_orbit_eV": 2.24, "dimensions_of_bonding": 3, "is_polar": false, "nearest_neighbours_Å": {"Po–O": 2.29, "Ba–O": 2.67}, "neighbours": {"Ba1": "6 O at 2.67 Å [distorted BaO₆ trigonal prism]", "Ba2": "8 O at 2.76 to 3.10 Å", "Po": "6 O at 2.29 Å [PoO₆ octahedron]", "O": "1 Po at 2.29 Å and 5 Ba at 2.67 to 3.10 Å"}, "shortest_distances_of_other_pairs_Å": {"Ba–Po": 3.26, "Ba–Ba": 3.8}, "lowest_mixture_of_other_formulas": [{"formula": "Ba3Po2O7", "space_group": "Cmcm", "share_of_atoms": 0.545, "formation_energy_eV_per_atom": -2.104, "structure_is_by_analogy": true}, {"formula": "BaO", "space_group": "Fm-3m", "share_of_atoms": 0.455, "formation_energy_eV_per_atom": -2.759, "structure_is_from": "the Materials Project"}], "energy_above_that_mixture_meV_per_atom": 8}, "structure": {"cell": {"a": 10.622, "c": 13.024}, "sites": [["Ba", "6a", 0, 0, 0.25], ["Ba", "18e", 0.3581, 0, 0.25], ["Po", "6b", 0, 0, 0], ["O", "36f", 0.0274, 0.1867, 0.3972]], "relaxed_in": "r²SCAN", "before_relaxation": {"source": "a guess, made by putting other elements into another crystal's structure, with its cell estimated from like compounds, by learned potentials and a fit to DFT's volumes", "space_group": "R-3c", "cell": {"a": 10.647, "c": 13.012}, "sites": [["Ba", "6a", 0, 0, 0.25], ["Ba", "18e", 0.3558, 0, 0.25], ["Po", "6b", 0, 0, 0], ["O", "36f", 0.0288, 0.1887, 0.3963]]}}, "notes_on_the_results": {"notes": ["Through its 6 O, Ba1 shares faces with 2 Po, edges with 9 Ba, and corners with 6 Ba (Ba–O–Ba 168°). Through its 8 O, Ba2 shares faces with 4 Ba and 2 Po, edges with 7 Ba, and corners with 6 Ba and 2 Po. Through its 6 O, Po shares faces with 8 Ba, and corners with 6 Ba.", "The relaxed crystal is itself among the listed phases, one built by analogy with a form of Ba₄PbO₆.", "No moments survive from a start with parallel spins.", "The band gap is indirect, from the zone-boundary point k = (0, 0, 1.5) to Γ. The least direct gap lies at Γ. Here k is in the reciprocal axes of the conventional cell."]}, "run_times": {"relaxation_and_ground_state": ["The learned potential PET-MAD, first guess at the structure, which DFT may not use (22 atoms): 10 s on 4 vCPUs (AMD EPYC).", "Our DFT code, r²SCAN single point, 3 runs (22 atoms): from 22 s (3×3×3 k-mesh) to 50 s (3×3×3 k-mesh, spin-polarised) on 4 vCPUs (Intel Xeon), summing to 2.0 min.", "Our DFT code, r²SCAN relaxation (22 atoms, 3×3×3 k-mesh, 6 steps): 20 s on 16 vCPUs (Intel Xeon).", "Our DFT code, r²SCAN single point with band energies (22 atoms, 3×3×3 k-mesh, bands at 24 k-points): 8 s on 16 vCPUs (Intel Xeon).", "Our DFT code, r²SCAN single point with band energies (22 atoms, 3×3×3 k-mesh, bands at 6 k-points): 18 s on 4 vCPUs (Intel Xeon).", "Our DFT code, r²SCAN+SOC single point with band energies, 2 runs (22 atoms, 3×3×3 k-mesh): 99 s (bands at 10 k-points) and 8.2 min (with a search for the band edges over many further k-points) on 16 vCPUs (Intel Xeon).", "Together these used 2.9 vCPU-hours."]}}